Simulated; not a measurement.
{"formula": "CaHfS3", "space_group": "Pnma", "property": "vacancy", "of": {"defect": "S vacancy", "site": ["S", "8d", 0.1911, 0.5616, 0.6841], "charge": 0}, "method": {"name": "r²SCAN supercell, relaxed in a fixed cell", "program": "dft", "known_error": "In 25 pure metals the vacancy's energy was 0.3 eV from the measured one on average and up to 1.1 eV off, and five vacancies other than O's in compounds with a gap were 0.2 to 1.1 eV too low; no alloy or metallic compound was checked, and of magnetic compounds only two oxides, whose O vacancies were 0.3 and 0.9 eV too high."}, "notes": ["It is in a supercell of 80 atoms that repeats every 13.1 Å.", "In the compound the chemical potential of S is at most its element's, and wherever it is lower, the vacancy costs less by as much.", "This functional tends to spread electrons that may really be localised, with a distortion and a deep level, and no starting structure was made to localise a single one.", "Only the neutral defect was calculated, though in a crystal with a gap a charged one may cost less.", "An element's sites are numbered in the order in which the structure lists them.", "The values leave out spin–orbit coupling.", "The remaining notes are on the crystal's structure and ground state.", "The gap in r²SCAN is typically 20 to 30% too narrow, by our tests."], "caution": "Some of these results are doubtful; see the notes after them.", "structure": {"cell": {"a": 6.999, "b": 9.562, "c": 6.533}, "sites": [["Ca", "4c", 0.0908, 0.25, 0.4681], ["Hf", "4a", 0, 0, 0], ["S", "4c", 0.4672, 0.25, 0.622], ["S", "8d", 0.1911, 0.5616, 0.6841]], "relaxed_in": "r²SCAN", "starting_structure": "a calculated one from the Materials Project"}, "values": {"formation_energy_with_its_atom_put_in_its_element_eV": 4.44, "the_same_with_no_atom_moved_eV": 4.86, "element_as": "orthorhombic S₈ (space group Fddd)", "change_of_net_moment_muB": 0.0}, "ground_state": {"method": "r²SCAN", "program": "dft", "energy_above_hull_meV_per_atom": 30, "magnetic_order": "none"}, "notes_on_the_results": {"notes": ["Of the sites that DFT relaxed, the cheapest is S2. The energy with no atom moved is rough, since it adds the gain by relaxing as found on the relaxation's coarser k-points.", "Relaxing moves the nearest atoms: 2 Hf by 0.35 Å outwards; 2 Ca by 0.25 Å outwards on average.", "The crystal's gap in r²SCAN is 1.83 eV, and the vacancy leaves 2.0 electrons in the conduction band or near it. Electrons or holes crowd the band of so small a cell, and an estimate of that, 0.05 eV, has been taken off the energy. Even so, the vacancy's energy can lie 0.5 eV from a lone one's.", "The final run's finer k-points raised the vacancy's energy by 0.11 eV, which is included. A learned potential (PET-OMat) gave DFT its first guesses, and found no other low minimum by pushing the atoms around this vacancy. From the undistorted crystal, DFT reached the same energy. Also relaxed: S1, 0.05 eV higher (its largest move is Hf's 0.37 Å and its highest filled level lies about 1.9 eV above the valence band)."]}, "run_times": {"this_property": ["The learned potential PET-OMat, relaxations of a supercell with a vacancy (79 atoms, 2 defect positions): 64 s on 16 vCPUs (AMD EPYC).", "r²SCAN relaxation in a fixed cell, 4 runs (79 atoms, 4 k-points): from 1.8 min (7 steps) to 5.8 min (14 steps) on 4 vCPUs, summing to 13 min.", "r²SCAN relaxation in a fixed cell, 2 runs (79 atoms, 4 k-points, spin-polarised, 2 steps): 54 to 74 s each on 16 vCPUs (Intel Xeon).", "r²SCAN relaxation in a fixed cell (80 atoms, 4 k-points, 5 steps): 5 s on one H100 GPU.", "r²SCAN single point, 4 runs (79 atoms, spin-polarised): from 65 s (4 k-points) to 2.6 min (2×2×2 k-mesh) on 16 vCPUs (Intel Xeon), summing to 6.3 min.", "r²SCAN single point, 11 runs: from 17 s (20 atoms, 16 k-points) to 4.4 min (79 atoms, 4 k-points, spin-polarised) on 4 vCPUs, summing to 22 min.", "r²SCAN single point (79 atoms, 2×2×2 k-mesh, spin-polarised): 6 s on one H100 GPU.", "Together these used 4.9 vCPU-hours and 10 s of an H100.", "Its runs, timed or not, include those on the perfect crystal, but not any shared ones behind its element's energy."]}}